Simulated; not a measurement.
{"formula": "Li3Sc(BO3)2", "space_group": "P2_1/c", "property": "elastic stiffness", "method": {"name": "r²SCAN, from the stresses under strains of about 1% with the atoms relaxed, at 0 K", "program": "dft", "known_error": "In our tests of r²SCAN on semiconductors and insulators without moments, the bulk modulus was typically 6% from the measured one (167 crystals), and the shear modulus 4%, mostly too high (57)."}, "notes": ["The constants are the independent ones, in Voigt's notation, with x along a and y in the plane of a and b.", "The first three moduli are a polycrystal's, as Hill's means of Reuss's and Voigt's bounds, and they give the sound speeds and the Debye temperature. The hydrostatic bulk modulus is a single crystal's, in the limit of zero pressure. The minimum conductivity is Cahill's estimate of what vibrations alone would carry in the same solid fully disordered, at high temperature, and isn't the crystal's.", "An elastically stable crystal can still have unstable vibrations.", "The remaining notes are on the crystal's structure and ground state.", "The gap in r²SCAN is typically 20 to 30% too narrow, by our tests."], "values": {"bulk_modulus_GPa": 99.0, "shear_modulus_GPa": 53.9, "young_modulus_GPa": 137, "poisson_ratio": 0.27, "elastically_stable": true, "elastic_constants_GPa": {"C11": 234, "C12": 46.7, "C13": 46.0, "C22": 146, "C23": 73.5, "C33": 187, "C44": 53.7, "C55": 62.9, "C66": 34.1, "C15": -0.2, "C25": 2.4, "C35": -7.6, "C46": 4.1}, "density_g_per_cm3": 2.65, "hydrostatic_bulk_modulus_GPa": 98.1, "bulk_modulus_bounds_GPa": [98.1, 99.9], "shear_modulus_bounds_GPa": [50.9, 56.9], "universal_anisotropy_index": 0.61, "bulk_over_shear_modulus": 1.84, "young_moduli_along_x_y_z_GPa": [215, 113, 147], "linear_compressibilities_along_x_y_z_per_TPa": [2.81, 4.48, 2.9], "longitudinal_sound_speed_km_per_s": 8.03, "transverse_sound_speed_km_per_s": 4.51, "mean_sound_speed_km_per_s": 5.02, "debye_temperature_K": 703, "minimum_lattice_thermal_conductivity_W_per_m_K": 2.1}, "structure": {"cell": {"a": 4.764, "b": 5.928, "c": 9.383, "beta": 119.84}, "sites": [["Li", "2a", 0, 0, 0], ["Li", "4e", 0.3128, 0.2509, 0.2965], ["Sc", "2c", 0, 0, 0.5], ["B", "4e", 0.3908, 0.6931, 0.3757], ["O", "4e", 0.1224, 0.7357, 0.3898], ["O", "4e", 0.3072, 0.2477, 0.4966], ["O", "4e", 0.3709, 0.5832, 0.2412]], "relaxed_in": "r²SCAN", "starting_structure": "a measured one from the Crystallography Open Database"}, "ground_state": {"method": "r²SCAN", "program": "dft", "energy_above_hull_meV_per_atom": 0, "magnetic_order": "none"}, "run_times": {"this_property": ["r²SCAN relaxation in a fixed cell for the elastic constants, 9 runs (24 atoms, 80 k-points): from 10 s (1 step) to 33 s (5 steps) on 16 vCPUs (AMD EPYC), summing to 2.9 min."]}}